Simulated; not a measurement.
{"formula": "Sr8Mg", "space_group": "I4/mmm", "property": "plasma frequency and Fermi velocity", "method": {"name": "r²SCAN", "program": "The DFT code and BoltzTraP2 26.3.1", "known_error": "In our tests on 28 metals, its plasma frequencies missed the measured ones by 13% in the median and were mostly too high, most of all in the magnets Fe and FeSn, at 1.7 and 2.6 times the measured."}, "notes": ["BoltzTraP2 interpolated the bands from 1472 irreducible k-points. The sums over the Fermi surface are at 300 K, without spin–orbit coupling. The plasma frequency is Drude's, unscreened. All electrons are taken to have one mean free path λ, which isn't calculated. Correlations that make electrons heavier are left out.", "These are the figures of the magnetic order that is given, and can change much with that order."], "caution": "The crystal's structure or ground state is in some doubt; see the notes after the results.", "structure": {"cell": {"a": 14.264, "c": 4.58}, "sites": [["Sr", "8h", 0.3475, 0.3475, 0], ["Sr", "8i", 0.3352, 0, 0], ["Mg", "2a", 0, 0, 0]], "relaxed_in": "r²SCAN", "starting_structure": "a calculated one from the Alexandria database"}, "values": {"plasma_frequency_eV": 2.01, "rms_fermi_velocity_1e5_m_per_s": 3.32, "resistivity_times_mean_free_path_1e-16_ohm_m2": 43.8, "lowest_plasma_frequency_eV": 1.92, "highest_plasma_frequency_eV": 2.18, "resistivity_times_mean_free_path_along_best_axis_1e-16_ohm_m2": 41.5, "resistivity_times_mean_free_path_along_worst_axis_1e-16_ohm_m2": 45.0}, "ground_state": {"method": "r²SCAN", "program": "dft", "energy_above_hull_meV_per_atom": 37, "magnetic_order": "antiferromagnetic"}, "notes_on_the_results": {"notes": ["The plasma frequency is 1.92 eV in the ab plane and 2.18 along c, with a root mean square of 2.01. On their own k-mesh, these sums have 0.73 states per eV and atom at the Fermi level.", "The resistivity times λ is 45.0 × 10⁻¹⁶ Ω m² in the ab plane and 41.5 along c, with a harmonic mean of 43.8.", "The remaining notes are on the crystal's structure and ground state.", "Only some starts reach its moments, and DFT often gives such a metal moments that the real one lacks, so this one's may not be real."]}, "run_times": {"this_property": ["r²SCAN single point with band energies, 8 runs (9 atoms, 192 k-points, spin-polarised): from 39 s (bands at 37 k-points) to 80 s (bands at 736 k-points) on 16 vCPUs (AMD EPYC), summing to 8.3 min.", "BoltzTraP2, band interpolation and Boltzmann transport, 4 runs (9 atoms, 16 bands): from 3 s (37 irreducible k-points) to 13 s (1,472 irreducible k-points) on 4 vCPUs (Intel Xeon), summing to 24 s.", "Together these used 2.2 vCPU-hours."]}}